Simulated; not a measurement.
{"formula": "K3Pm2TbS6", "space_group": "C2/m", "property": "relaxed structure and formation energy", "method": {"name": "r²SCAN+rVV10", "program": "our DFT code"}, "notes": ["A learned potential took the relaxation's first steps, and DFT finished it. No distortion of lower symmetry was looked for, except any that an order of spins or orbitals brings, so the crystal may be unstable against one.", "The hull is built from a list of measured and predicted phases of these elements, in the same method. Most of those were relaxed by a learned potential and then loosely by DFT, which in a few left the potential's cell as it was.", "The density takes Pm's mass number as 145.", "A label such as K1 counts that element's sites, in the structure's order.", "The formation energy is relative to bcc K, double hcp Pm, hcp Tb (taken without spin, though weak 5d moments would lower that metal by about 20 meV per atom in r²SCAN with 4f frozen) and orthorhombic S₈.", "Our list of phases has no other structure of this formula, so none was compared.", "Pm and Tb are calculated as trivalent, with their 4f electrons held in the core, so those moments and levels are left out. Their PAW files are pslibrary's, regenerated with an added f projector that was set by agreement with VASP.", "Holding 4f in the core leaves false steps in formation energy from one lanthanide to the next. The energy above the hull mostly cancels these steps. A frozen 4f shell overstates the lanthanides' contraction. In our r²SCAN tests against measured cells, insulators' volumes were typically 2% too large with Pr or Nd and 1 to 2% too small with Dy to Tm, against 0.5% too large with Y, La or Lu.", "Promethium has no stable isotope, so this crystal is radioactive.", "The gap in r²SCAN+rVV10 is usually too narrow, but the 4f levels that are left out, above all Pr's and Tb's, can really lie inside a wide gap, and make the real one narrower still."], "structure": {"cell": {"a": 7.111, "b": 12.316, "c": 7.655, "beta": 108.05}, "sites": [["K", "2a", 0, 0, 0], ["K", "4g", 0, 0.3326, 0], ["Pm", "4h", 0, 0.1666, 0.5], ["Tb", "2d", 0, 0.5, 0.5], ["S", "4i", 0.2419, 0, 0.7081], ["S", "8j", 0.2331, 0.3362, 0.708]], "relaxed_in": "r²SCAN+rVV10", "before_relaxation": {"source": "a calculated one from the Alexandria database", "space_group": "C2/m", "cell": {"a": 7.161, "b": 12.402, "c": 7.764, "beta": 107.91}, "sites": [["K", "2a", 0, 0, 0], ["K", "4g", 0, 0.3328, 0], ["Pm", "4h", 0, 0.1666, 0.5], ["Tb", "2d", 0, 0.5, 0.5], ["S", "4i", 0.2404, 0, 0.7049], ["S", "8j", 0.2323, 0.336, 0.705]]}}, "values": {"formation_energy_eV_per_atom": -2.175, "energy_above_hull_meV_per_atom": 2, "band_gap_eV": 2.55, "gap_is_direct": false, "least_direct_gap_eV": 2.9, "density_g_per_cm3": 3.95, "volume_Å3_per_atom": 26.56, "magnetic_order_without_4f_moments": "none", "dimensions_of_bonding": 3, "is_polar": false, "nearest_neighbours_Å": {"Tb–S": 2.78, "Pm–S": 2.83, "K–S": 3.17}, "neighbours": {"K1": "6 S (4 at 3.17 and 2 at 3.21 Å) [KS₆ octahedron, angles 79 to 101°]", "K2": "6 S (4 at 3.17 and 2 at 3.21 Å) [KS₆ octahedron, angles 79 to 100°]", "Pm": "6 S at 2.83 Å [PmS₆ octahedron, angles 85 to 94°]", "Tb": "6 S at 2.78 Å [TbS₆ octahedron, angles 87 to 93°]", "S1": "1 Tb at 2.78 Å, 2 Pm at 2.83 Å and 3 K (2 at 3.17 and 1 at 3.21 Å)", "S2": "1 Tb at 2.78 Å, 2 Pm at 2.83 Å and 3 K (2 at 3.17 and 1 at 3.21 Å)"}, "lowest_mixture_of_other_formulas": [{"formula": "KPmS2", "space_group": "R-3m", "share_of_atoms": 0.667, "formation_energy_eV_per_atom": -2.164, "structure_is_by_analogy": true}, {"formula": "KTbS2", "space_group": "R-3m", "share_of_atoms": 0.333, "formation_energy_eV_per_atom": -2.202, "structure_is_from": "the Materials Project"}], "energy_above_that_mixture_meV_per_atom": 2}, "notes_on_the_results": {"notes": ["Through its 6 S, Pm shares edges with 3 Pm and 3 Tb. Through its 6 S, Tb shares edges with 6 Pm. That count leaves out K.", "No moments survive from a start with parallel spins.", "The band gap is indirect, from Γ to the zone-boundary point k = (0, 1, 0). The least direct gap lies at a point near k = (0, 0.89, 0). Here k is in the reciprocal axes of the conventional cell."], "on_the_method": {"known_error": "On compounds with a large volume per atom in our tests, it missed measured formation enthalpies by 0.06 eV per atom and volumes by 1.7% on average. Its competing phases and elements may have used any of our builds. Put on one zero, their energies agreed within 0.13 meV per atom in nine of ten, but about one magnetic run in fifty ended in another state."}}, "run_times": {"relaxation_and_ground_state": ["The learned potential PET-OMat, first guess at the structure, which DFT may not use (12 atoms): 11 s on 4 vCPUs (AMD EPYC).", "Our DFT code, r²SCAN+rVV10 single point (12 atoms, 30 k-points, spin-polarised): 41 s on 4 vCPUs (Intel Xeon).", "Our DFT code, r²SCAN+rVV10 single point (12 atoms, 135 k-points): 9 s on 16 vCPUs (Intel Xeon).", "Our DFT code, r²SCAN+rVV10 relaxation (12 atoms, 30 k-points, 5 steps): 12 s on 16 vCPUs (Intel Xeon).", "Our DFT code, r²SCAN+rVV10 single point with band energies (12 atoms, 30 k-points, bands at 77 k-points): 7 s on 16 vCPUs (Intel Xeon).", "Our DFT code, r²SCAN+rVV10 single point with band energies, 2 runs (12 atoms, 30 k-points): 15 s (bands at 18 k-points) and 24 s (bands at 17 k-points) on 4 vCPUs (Intel Xeon).", "Together these used 14 vCPU-minutes."]}}